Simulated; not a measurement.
{"formula": "ScMgTl2", "space_group": "P4/mmm", "property": "Bader charges", "method": {"name": "r²SCAN, with Bader's analysis of the density", "program": "our DFT code", "known_error": "In our tests on over 100 crystals, our DFT code's and VASP's mean charges of an element differed by 0.01 e in the median, and by about 0.3 e at most, in perchlorates, where our DFT code's match a calculation with all the electrons."}, "notes": ["A Bader charge is not an oxidation state: in a salt it's usually smaller, and in an alloy it also counts how the atoms share the space.", "Our own script averages the atoms' charges, and gives any maximum of the density on a bond between two like atoms of a non-metal or metalloid to those atoms.", "Electrons between the atoms, as in an electride, count as an atom's unless the density has a maximum there.", "The values leave out spin–orbit coupling."], "structure": {"cell": {"a": 4.622, "c": 4.268}, "sites": [["Sc", "1a", 0, 0, 0], ["Mg", "1c", 0.5, 0.5, 0], ["Tl", "2e", 0, 0.5, 0.5]], "relaxed_in": "r²SCAN", "starting_structure": "a calculated one from the Alexandria database"}, "values": {"mean_charges_e": {"Sc": 1.4, "Mg": 1.4, "Tl": -1.4}, "mean_basin_volumes_Å3": {"Sc": 13.6, "Mg": 8.2, "Tl": 34.7}}, "ground_state": {"method": "r²SCAN", "program": "our DFT code", "energy_above_hull_meV_per_atom": 0, "magnetic_order": "none"}, "run_times": {"this_property": ["Our DFT code, r²SCAN single point with Bader charges (4 atoms, 2,200 k-points): 20 s on 4 vCPUs (Intel Xeon)."]}}